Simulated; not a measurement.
{"formula": "Mg14TiZn", "space_group": "P-6m2", "property": "relaxed structure and formation energy", "method": {"name": "r²SCAN", "program": "dft", "known_error": "On alloys and other crystals with few anions or none in our tests, it missed measured formation enthalpies by 0.05 eV per atom and volumes by 1.5% on average. Its competing phases and elements may have used any of our builds. Put on one zero, their energies agreed within 0.13 meV per atom in nine of ten, but about one magnetic run in fifty ended in another state."}, "notes": ["A learned potential took the relaxation's first steps, and DFT finished it. No distortion of lower symmetry was looked for, except any that an order of spins or orbitals brings, so the crystal may be unstable against one.", "The hull is built from a list of measured and predicted phases of these elements, in the same method. Most of those were relaxed by a learned potential and then loosely by DFT, which in a few left the potential's cell as it was.", "In our tests the cohesive energies of 22 transition metals missed by 0.4 eV per atom on average, and a compound carries its elements' errors in proportion.", "The states at the Fermi level are averaged over about 0.1 eV.", "A label such as Mg1 counts that element's sites, in the structure's order.", "The formation energy is relative to hcp Mg, ω-Ti (lower in r²SCAN than its usual form) and hcp Zn.", "The relaxed crystal is itself among the listed phases, one from the Materials Project.", "r²SCAN can give a metal moments that are too large, or that the real one lacks, and can choose the wrong order."], "caution": "Some of these results are doubtful; see the notes after them.", "structure": {"cell": {"a": 6.293, "c": 10.029}, "sites": [["Mg", "2g", 0, 0, 0.245], ["Mg", "3j", 0.8305, 0.1695, 0], ["Mg", "3k", 0.8349, 0.1651, 0.5], ["Mg", "6n", 0.4951, 0.5049, 0.2529], ["Ti", "1c", "1/3", "2/3", 0], ["Zn", "1d", "1/3", "2/3", 0.5]], "relaxed_in": "r²SCAN", "before_relaxation": {"source": "a calculated one from the Alexandria database", "space_group": "P-6m2", "cell": {"a": 6.307, "c": 10.069}, "sites": [["Mg", "2g", 0, 0, 0.2432], ["Mg", "3j", 0.8304, 0.1696, 0], ["Mg", "3k", 0.8341, 0.1659, 0.5], ["Mg", "6n", 0.4941, 0.5059, 0.248], ["Ti", "1c", "1/3", "2/3", 0], ["Zn", "1d", "1/3", "2/3", 0.5]]}}, "values": {"formation_energy_eV_per_atom": 0.037, "energy_above_hull_meV_per_atom": 70, "cohesive_energy_eV_per_atom": 1.84, "band_gap_eV": 0.0, "states_at_fermi_level_per_eV_per_atom": 0.44, "unenhanced_sommerfeld_coefficient_mJ_per_K2_per_mol_of_atoms": 1.04, "density_g_per_cm3": 2.19, "volume_Å3_per_atom": 21.5, "magnetic_order": "antiferromagnetic", "kind_of_order_is_decided_in_this_method": true, "net_moment_μB_per_formula_unit": 0.0, "dimensions_of_bonding": 3, "is_polar": false, "nearest_neighbours_Å": {"Mg–Zn": 3.04, "Mg–Mg": 3.05, "Mg–Ti": 3.09}, "neighbours": {"Mg1": "12 Mg (3 at 3.07, 3 at 3.13 and 6 at 3.15 Å) [anticuboctahedron]", "Mg2": "10 Mg at 3.07 to 3.20 Å and 2 Ti at 3.15 Å [anticuboctahedron]", "Mg3": "10 Mg at 3.09 to 3.18 Å and 2 Zn at 3.15 Å [anticuboctahedron]", "Mg4": "1 Zn at 3.04 Å, 10 Mg at 3.05 to 3.24 Å and 1 Ti at 3.09 Å [anticuboctahedron]", "Ti": "12 Mg (6 at 3.09 and 6 at 3.15 Å) [anticuboctahedron]", "Zn": "12 Mg (6 at 3.04 and 6 at 3.15 Å) [anticuboctahedron]"}, "lowest_mixture_of_other_formulas": [{"formula": "Mg", "share_of_atoms": 0.875}, {"formula": "TiZn", "space_group": "P4/mmm", "share_of_atoms": 0.125, "formation_energy_eV_per_atom": -0.263, "structure_is_by_analogy": true}], "energy_above_that_mixture_meV_per_atom": 70}, "notes_on_the_results": {"notes": ["Another structure of this formula, one from the Materials Project in space group Amm2, lies 1 meV per atom below the crystal, which counts as a tie, and has nearly the same volume.", "A non-collinear magnetic order, of which none was calculated, is likely to be lower.", "In its magnetic order, a distortion strains the crystal by up to 0.3% and shifts atoms by up to 0.01 Å, which is averaged out in the structure that is given."]}, "run_times": {"relaxation_and_ground_state": ["The learned potential PET-MAD, first guess at the structure, which DFT may not use (16 atoms): 11 s on 4 vCPUs (Intel Xeon).", "r²SCAN single point, 3 runs (16 atoms): from 10 s (144 k-points, light settings) to 22 s (144 k-points, spin-polarised, light settings) on 4 vCPUs (AMD EPYC), summing to 48 s.", "r²SCAN single point, 6 runs (spin-polarised): from 29 s (32 atoms, 72 k-points, light settings) to 3.1 min (32 atoms, 324 k-points) on 16 vCPUs (Intel Xeon), summing to 6.2 min.", "r²SCAN relaxation, 4 runs (spin-polarised, 4 steps): from 22 s (16 atoms, 144 k-points) to 6.3 min (32 atoms, 324 k-points) on 16 vCPUs (Intel Xeon), summing to 9.5 min.", "r²SCAN single point with band energies (32 atoms, 324 k-points, bands at 73 k-points, spin-polarised): 4.3 min on 16 vCPUs (Intel Xeon).", "Together these used 5.4 vCPU-hours."]}}